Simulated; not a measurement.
{"formula": "C16H9N3O2", "space_group": "Cc", "property": "orbital make-up of the electronic states", "method": {"name": "r²SCAN+rVV10, with Löwdin's projections of the states", "program": "our DFT code", "known_error": "In our tests on 61 crystals, our DFT code and VASP agreed within 0.05 eV on a centre and 1 point on a share nine times in ten, but another choice of orbitals often changes a share by 10 to 60% of itself, and typically moves a centre by 0.1 eV, or by 0.3 for an early metal's d and 0.7 for a metal's p."}, "notes": ["Our DFT code projects the states on free atoms' orbitals, made orthogonal by Löwdin's method, and our own script averages over energy, so counts and shares are approximate.", "A shell's centre is the mean energy of the middle 80% of its filled states, over all its element's atoms, and its marks are the means around their 10% and 90% points. Its count includes its share of the bonds, so a formally empty shell has one too.", "Energies are from the valence-band top, and states are counted down to −12 eV. A shell may have gaps between its marks, so its centre is a mean and needn't be a level. Weight in a distant band can pull a mark far out, and the centre too.", "The shares of the highest filled and the lowest empty state are means over any states that are degenerate with them. Those within 0.3 eV can differ, since a flatter band nearby can outweigh that state.", "The rest of the states lies in shells that aren't named, such as most elements' outer s, or in no orbital, as between the atoms.", "The remaining notes are on the crystal's structure and ground state.", "In a crystal of molecules, the gap in r²SCAN+rVV10 was typically 35 to 45% narrower than by G₀W₀ in our tests."], "caution": "Some of these results are doubtful; see the notes after them.", "values": {"filled_shells": {"C 2p": {"electrons_per_atom": 2.7, "centre_eV": -4.41, "lower_mark_eV": -9.4, "upper_mark_eV": -0.5}, "H 1s": {"electrons_per_atom": 0.7, "centre_eV": -5.17, "lower_mark_eV": -9.3, "upper_mark_eV": -2.6}, "O 2p": {"electrons_per_atom": 4.6, "centre_eV": -2.85, "lower_mark_eV": -6.1, "upper_mark_eV": -0.1}, "N 2p": {"electrons_per_atom": 3.1, "centre_eV": -4.36, "lower_mark_eV": -10.1, "upper_mark_eV": -0.8}}, "shares_within_0.3_eV_of_the_valence_band_top_percent": {"C 2p": 47, "O 2p": 44, "N 2p": 5, "the rest": 4}, "shares_within_0.3_eV_of_the_conduction_band_bottom_percent": {"C 2p": 59, "O 2p": 31, "N 2p": 7, "the rest": 2}, "shares_of_the_highest_filled_state_percent": {"C 2p": 67, "O 2p": 22, "N 2p": 10, "the rest": 2}, "shares_of_the_lowest_empty_state_percent": {"C 2p": 58, "O 2p": 36, "N 2p": 4, "the rest": 2}}, "structure": {"cell": {"a": 23.743, "b": 6.19, "c": 8.066, "beta": 94.73}, "sites": [["C", "4a", 0, 0.0816, 0], ["C", "4a", 0.0196, 0.3989, 0.8366], ["C", "4a", 0.037, 0.2381, 0.9496], ["C", "4a", 0.1437, 0.2505, 0.9539], ["C", "4a", 0.1579, 0.2652, 0.7803], ["C", "4a", 0.1834, 0.2359, 0.0886], ["C", "4a", 0.2199, 0.2592, 0.7626], ["C", "4a", 0.2382, 0.2656, 0.6027], ["C", "4a", 0.2443, 0.2379, 0.0742], ["C", "4a", 0.2603, 0.2458, 0.9005], ["C", "4a", 0.2955, 0.2632, 0.5799], ["C", "4a", 0.3176, 0.2404, 0.8754], ["C", "4a", 0.3352, 0.2517, 0.7161], ["C", "4a", 0.4258, 0.2545, 0.3189], ["C", "4a", 0.4441, 0.4124, 0.4341], ["C", "4a", 0.4638, 0.1002, 0.27], ["H", "4a", 0.0152, 0.0422, 0.5875], ["H", "4a", 0.0491, 0.4782, 0.3031], ["H", "4a", 0.207, 0.2707, 0.4963], ["H", "4a", 0.3085, 0.2686, 0.4546], ["H", "4a", 0.3475, 0.2263, 0.9839], ["H", "4a", 0.3799, 0.2511, 0.6978], ["H", "4a", 0.382, 0.2517, 0.2682], ["H", "4a", 0.4148, 0.4673, 0.973], ["H", "4a", 0.4503, 0.0227, 0.6795], ["O", "4a", 0.1228, 0.2799, 0.6615], ["O", "4a", 0.279, 0.2332, 0.1946], ["N", "4a", 0.0936, 0.2354, 0.0221], ["N", "4a", 0.1027, 0.2133, 0.1897], ["N", "4a", 0.1568, 0.2147, 0.2295]], "relaxed_in": "r²SCAN+rVV10", "starting_structure": "a measured one from the Crystallography Open Database"}, "ground_state": {"method": "r²SCAN+rVV10", "program": "our DFT code", "energy_above_hull_meV_per_atom": 298, "magnetic_order": "none"}, "notes_on_the_results": {"notes": ["What a shell has below the lowest energy that is counted, as in the 2s bands of N, O and F, is left out, so its count can be short. That limit may run through a band here, so the marks and centres of N 2p may depend on it.", "The remaining notes are on the crystal's structure and ground state.", "Its volume ends 7% smaller than in the measured structure from which it began. The calculation leaves out thermal and zero-point expansion."]}, "run_times": {"this_property": ["Our DFT code, r²SCAN+rVV10 single point with density of states (60 atoms, 75 k-points, 700-point k-mesh for the density of states): 4.1 min on 16 vCPUs (AMD EPYC)."]}}